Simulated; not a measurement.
{"formula": "Cs2Ce2ScS6", "space_group": "C2/m", "property": "plasma frequency and Fermi velocity", "method": {"name": "r²SCAN+rVV10", "program": "The DFT code and BoltzTraP2 26.3.1", "known_error": "In our tests on 28 metals, its plasma frequencies missed the measured ones by 13% in the median and were mostly too high, most of all in the magnets Fe and FeSn, at 1.7 and 2.6 times the measured."}, "notes": ["BoltzTraP2 interpolated the bands from 462 irreducible k-points. The sums over the Fermi surface are at 300 K, without spin–orbit coupling. The plasma frequency is Drude's, unscreened. All electrons are taken to have one mean free path λ, which isn't calculated. Correlations that make electrons heavier are left out.", "These are the figures of the magnetic order that is given, and can change much with that order.", "Where Ce's 4f states lie at the Fermi level, their correlation can make the real velocity and plasma frequency far lower.", "The remaining notes are on the crystal's structure and ground state.", "r²SCAN leaves the 4f electron of trivalent Ce at the Fermi level, which can make an insulator a metal. A partly filled 4f shell has several states in r²SCAN, and a calculation can end in one that is up to 0.1 eV per atom above the lowest.", "r²SCAN+rVV10 can give a metal moments that are too large, or that the real one lacks, and can choose the wrong order."], "caution": "Some of these results are doubtful; see the notes after them.", "values": {"plasma_frequency_eV": 0.15, "rms_fermi_velocity_1e5_m_per_s": 0.14, "resistivity_times_mean_free_path_1e-16_ohm_m2": 334, "lowest_plasma_frequency_eV": 0.02, "highest_plasma_frequency_eV": 0.19, "resistivity_times_mean_free_path_along_best_axis_1e-16_ohm_m2": 208, "resistivity_times_mean_free_path_along_worst_axis_1e-16_ohm_m2": null, "spin_polarisation_of_current_percent": 100}, "structure": {"cell": {"a": 6.984, "b": 12.01, "c": 8.465, "beta": 106.11}, "sites": [["Cs", "4g", 0, 0.1684, 0], ["Ce", "4h", 0, 0.3336, 0.5], ["Sc", "2c", 0, 0, 0.5], ["S", "4i", 0.2547, 0, 0.324], ["S", "8j", 0.2186, 0.1588, 0.6771]], "relaxed_in": "r²SCAN+rVV10", "starting_structure": "a calculated one from the Alexandria database"}, "ground_state": {"method": "r²SCAN+rVV10", "program": "dft", "energy_above_hull_meV_per_atom": 24, "magnetic_order": "ferromagnetic", "kind_of_order_is_decided_in_this_method": false}, "notes_on_the_results": {"notes": ["The plasma frequency is 0.19 eV along b, 0.17 along a and 0.02 normal to the ab plane, with a root mean square of 0.15.", "The resistivity times λ is 208 × 10⁻¹⁶ Ω m² along b, 245 along a and 13000 normal to the ab plane, with a harmonic mean of 334. A product of over 999 isn't given as a value, since it is only rough, and the k-mesh's noise can make it far too low.", "The mean plasma frequency is 0.15 eV for the majority spin and 0.00 eV for the minority spin, which add in squares. In these sums the two spins have 1.32 and 0.00 states per eV and atom. With one relaxation time, the current's spin polarisation is 100%, in favour of the majority spin.", "A plasma frequency under 0.2 eV may be mostly the k-mesh's noise.", "The remaining notes are on the crystal's structure and ground state.", "The magnetic order is undecided, since the lowest states are too close to rank with confidence.", "The ground state's Fermi level lies less than 0.1 eV above a gap of about 1.3 eV, with 1 electron between them for every 11 atoms, and less than 0.1 eV below a gap of about 0.6 eV, with 1 hole between them for every 11 atoms."]}, "run_times": {"this_property": ["r²SCAN+rVV10 single point with band energies, 5 runs (11 atoms, 384 k-points, spin-polarised): from 81 s (bands at 72 k-points) to 2.5 min (bands at 320 k-points) on 16 vCPUs (AMD EPYC), summing to 8.7 min.", "BoltzTraP2, band interpolation and Boltzmann transport, 3 runs (11 atoms, 2 bands): from 2 s (72 irreducible k-points) to 3 s (462 irreducible k-points) on 4 vCPUs (AMD EPYC), summing to 8 s.", "Together these used 2.3 vCPU-hours."]}}